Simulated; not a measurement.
{"formula": "Y2ScMg", "space_group": "Imm2", "property": "orbital make-up of the electronic states", "method": {"name": "r²SCAN, with Löwdin's projections of the states", "program": "our DFT code", "known_error": "In our tests on 61 crystals, our DFT code and VASP agreed within 0.05 eV on a centre and 1 point on a share nine times in ten, but another choice of orbitals often changes a share by 10 to 60% of itself, and typically moves a centre by 0.1 eV, or by 0.3 for an early metal's d and 0.7 for a metal's p."}, "notes": ["Our DFT code projects the states on free atoms' orbitals, made orthogonal by Löwdin's method, and our own script averages over energy, so counts and shares are approximate.", "A shell's centre is the mean energy of the middle 80% of its filled states, over all its element's atoms, and its marks are the means around their 10% and 90% points. Its count includes its share of the bonds, so a formally empty shell has one too.", "Energies are from the Fermi level, and states are counted down to −17 eV. A shell may have gaps between its marks, so its centre is a mean and needn't be a level. Weight in a distant band can pull a mark far out, and the centre too.", "Densities of states are of both spins, and are converged to about 5%, except beside narrow peaks and in dips. Those at the Fermi level are averaged over about 0.1 eV, so beside a steep edge they take in its tail.", "The rest of the states lies in shells that aren't named, such as most elements' outer s, or in no orbital, as between the atoms. Most metals' empty p shells aren't projected on, so their neighbours' counts and shares take in part of that weight.", "The d shells of Y and Sc are wide enough to take in part of the neighbours' states, so their weight in the filled states and at the Fermi level can be too high."], "structure": {"cell": {"a": 3.764, "b": 5.358, "c": 11.247}, "sites": [["Y", "2a", 0, 0, 0], ["Y", "2b", 0, 0.5, 0.2211], ["Sc", "2a", 0, 0, 0.4537], ["Mg", "2b", 0, 0.5, 0.7375]], "relaxed_in": "r²SCAN", "starting_structure": "a calculated one from the Alexandria database"}, "values": {"filled_shells": {"Y 4d": {"electrons_per_atom": 2.3, "centre_eV": -0.92, "lower_mark_eV": -2.4, "upper_mark_eV": -0.2}, "Sc 3d": {"electrons_per_atom": 1.8, "centre_eV": -0.7, "lower_mark_eV": -1.9, "upper_mark_eV": -0.1}}, "states_at_the_fermi_level_per_eV_per_atom": 1.1, "mean_states_per_eV_per_atom_in_ranges_from_the_fermi_level": {"−1.5 to 0 eV": 1.06, "−0.3 to 0 eV": 1.45, "0 to 0.3 eV": 1.01, "0 to 1.5 eV": 1.1}, "shares_at_the_fermi_level_percent": {"Y 4d": 54, "Sc 3d": 27, "the rest": 19}, "states_at_the_fermi_level_per_eV_per_atom_of_its_element": {"Y 4d": 1.18, "Sc 3d": 1.2}}, "ground_state": {"method": "r²SCAN", "program": "our DFT code", "energy_above_hull_meV_per_atom": 52, "magnetic_order": "none"}, "notes_on_the_results": {"notes": ["Within 1.5 eV of the Fermi level the density of states, per eV and atom and averaged over about 0.1 eV, is highest (2.06) at the upper end of that range. Within 1.5 eV of the Fermi level it is lowest (0.56) at −1.20 eV."]}, "run_times": {"this_property": ["Our DFT code, r²SCAN single point with density of states (4 atoms, 10×10×10 k-mesh, 18×18×18 k-mesh for the density of states): 53 s on 16 vCPUs (Intel Xeon)."]}}